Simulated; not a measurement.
{"formula": "NaOsO3", "space_group": "Pnma", "property": "relaxed structure and ground state", "method": {"name": "rev-vdW-DF2", "program": "VASP 6.6.1", "in_general": "The crystal is relaxed with density functional theory in VASP, a plane-wave PAW code, using rev-vdW-DF2, a nonlocal van der Waals functional, with spin. DFT starts from a learned potential's guess (PET-MAD or PET-OMat) where that lies near the starting structure, and from the starting structure too where the guess goes far. A few collinear magnetic orders are tried wherever a moment survives, and the relaxation keeps the starting symmetry unless such an order lowers it. All this is at 0 K, for perfectly ordered crystals, without zero-point energy, spin–orbit coupling or a Hubbard U. VASP gives the energies, forces and stresses, and our own optimiser moves the atoms and the cell, with the stress corrected for the finite cutoff.", "caveats": ["The ground state's runs didn't search the filling of the open d or f shell, so a state of lower energy, perhaps with a gap, may have been missed."]}, "values": {"volume_Å3_per_atom": 10.88, "density_g_per_cm3": 7.97, "formation_energy_eV_per_atom": -1.386, "band_gap_eV": 0.0, "magnetic_order": "antiferromagnetic", "net_spin_moment_μB_per_formula_unit": 0.0, "largest_atomic_spin_moment_μB": 0.7}, "structure": {"cell": {"a": 5.392, "b": 7.577, "c": 5.327}, "sites": [["Na", "4c", 0.0404, 0.25, 0.4894], ["Os", "4a", 0, 0, 0], ["O", "4c", 0.4888, 0.25, 0.5871], ["O", "8d", 0.2078, 0.5438, 0.7062]], "relaxed_in": "rev-vdW-DF2", "starting_structure": "a calculated one from the Materials Project", "before_relaxation": {"space_group": "Pnma", "cell": {"a": 5.4, "b": 7.564, "c": 5.301}, "sites": [["Na", "4c", 0.0426, 0.25, 0.4888], ["Os", "4a", 0, 0, 0], ["O", "4c", 0.4769, 0.25, 0.5874], ["O", "8d", 0.2069, 0.5451, 0.7044]]}}, "notes_on_the_results": {"notes": ["Relaxed NaOsO₃: space group Pnma, 20 atoms in the primitive cell, 10.88 Å³ per atom, 7.97 g/cm³", "Neighbours: Na has 10 O (8 at 2.27 to 2.67 and 2 at 3.02 to 3.08 Å) [2 more O at 3.29 Å]. Os has 6 O at 1.95 Å [OsO₆ octahedron]. O1 has 2 Os at 1.95 Å (152° apart) and 4 Na (2 at 2.27 to 2.47 and 2 at 3.02 to 3.08 Å). O2 has 2 Os at 1.95 Å (152° apart) and 3 Na (1 at 2.31, 1 at 2.56 and 1 at 2.67 Å). The shortest Na–Os distance is 3.12 Å, Na–Na 3.71 Å and Os–Os 3.79 Å.", "Formation energy: −1.386 eV per atom, from bcc Na (space group Im-3m), hcp Os (space group P6_3/mmc) and O₂ molecules.", "Magnetism: antiferromagnetic, with no net moment. Spins are opposed in all of the Os–Os pairs at 3.79 Å and in none at 5.33 Å. The spins form alternating (110) layers, 2.2 Å apart. The pairs that O bridges at over 140° are Os–O–Os at 3.79 Å (152°), all opposed. The moments within atomic spheres, whose radii are about 0.4 of each atom's shortest bond and so grow with it, are Os ±0.70 μB.", "This is the lowest state found from 19 collinear starts. On the structure relaxed from parallel spins, rougher runs with fewer k-points give the states these energies in meV per Os, by the share of Os–Os pairs that are opposed: this order (all at 3.79 Å and none at 5.32 Å), −39; 5/6 at 3.79 Å and none at 5.32 Å (0.4 μB on Os), −2.0; 2/3 at 3.79 Å and none at 5.32 Å (0.3 μB on Os), −1.3; no moments, 0. With each relaxed and with the full k-points, this state lies 41 meV per Os below the state without moments.", "Band gap (rev-vdW-DF2): none, or under 0.05 eV, as the valence and conduction bands touch or nearly do. The density of states at the Fermi level, averaged over about 0.1 eV, is 0.06 per eV per atom."]}, "run_times": {"this_calculation": ["VASP, rev-vdW-DF2 single point, 25 runs: from 51 s (20 atoms, 72 k-points, light settings) to 24 min (40 atoms, 36 k-points, spin-polarised, light settings) on 32 vCPUs, summing to 2.0 h.", "The learned potential PET-OMat, finite-difference Hessian to precondition DFT's relaxation, 6 runs (20 atoms): 8 to 12 s each on 4 vCPUs (AMD EPYC), summing to 58 s.", "VASP, rev-vdW-DF2 relaxation, 6 runs (20 atoms): from 4.1 min (54 k-points, spin-polarised, 5 steps) to 8.0 min (96 k-points, spin-polarised, 3 steps) on 32 vCPUs, summing to 40 min.", "VASP, rev-vdW-DF2 single point with band energies (20 atoms, 216 k-points, bands at 406 k-points, spin-polarised): 11 min on 32 vCPUs (AMD EPYC).", "Together these used 92 vCPU-hours."]}}